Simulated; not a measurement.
{"formula": "KAcSn2Cl8", "space_group": "P-1", "property": "electric field gradients and quadrupole couplings", "method": {"name": "r²SCAN+rVV10", "program": "dft", "known_error": "In our tests on 74 crystals, 83 quadrupole couplings of various elements lay typically 10% from the measured ones, and within 25% four times in five, though small ones can be far off."}, "notes": ["The gradients are for atoms at rest. Vzz is the tensor's principal value of largest size. A coupling is the size of eQVzz/h, for the isotope's tabulated quadrupole moment Q (Stone, IAEA, INDC(NDS)-0833, 2021). A site's number counts its element's sites in the structure's order.", "Spin–orbit coupling is left out, which can move the gradients at and beside Sn. In our tests it moved some heavy elements' by next to nothing, and Bi's in Bi₂Se₃ by over half.", "We haven't compared a gradient at Ac with measurement, so the known error doesn't cover it.", "The remaining notes are on the crystal's structure and ground state.", "The gap of a halide in r²SCAN+rVV10 is typically 25 to 35% too narrow, by our tests."], "values": {"sites": {"K": {"Vzz_1e21_V_per_m2": -1.42, "asymmetry": 0.04, "isotope": "39K", "quadrupole_coupling_size_MHz": 2.07, "highest_NQR_line_MHz": 1.03}, "Ac": {"Vzz_1e21_V_per_m2": -16.9, "asymmetry": 0.49}, "Sn": {"Vzz_1e21_V_per_m2": -13.8, "asymmetry": 0.16}, "Cl1": {"Vzz_1e21_V_per_m2": 6.83, "asymmetry": 0.59, "Vzz_axis": "towards a neighbouring Sn", "isotope": "35Cl", "quadrupole_coupling_size_MHz": 13.5, "highest_NQR_line_MHz": 7.12}, "Cl2": {"Vzz_1e21_V_per_m2": 5.5, "asymmetry": 0.56, "Vzz_axis": "at 13° to its shortest bond (to Sn)", "isotope": "35Cl", "quadrupole_coupling_size_MHz": 10.9, "highest_NQR_line_MHz": 5.71}, "Cl3": {"Vzz_1e21_V_per_m2": 8.49, "asymmetry": 0.56, "Vzz_axis": "towards a neighbouring Sn", "isotope": "35Cl", "quadrupole_coupling_size_MHz": 16.8, "highest_NQR_line_MHz": 8.81}, "Cl4": {"Vzz_1e21_V_per_m2": 10.9, "asymmetry": 0.3, "Vzz_axis": "towards a neighbouring Sn", "isotope": "35Cl", "quadrupole_coupling_size_MHz": 21.6, "highest_NQR_line_MHz": 11.0}}}, "structure": {"cell": {"a": 6.016, "b": 6.854, "c": 9.271, "alpha": 87.05, "beta": 84.28, "gamma": 89.86}, "sites": [["K", "1a", 0, 0, 0], ["Ac", "1b", 0, 0, 0.5], ["Sn", "2i", 0.5307, 0.5009, 0.2377], ["Cl", "2i", 0.2276, 0.8107, 0.256], ["Cl", "2i", 0.2839, 0.8797, 0.7206], ["Cl", "2i", 0.2583, 0.3617, 0.4642], ["Cl", "2i", 0.2688, 0.355, 0.075]], "relaxed_in": "r²SCAN+rVV10", "starting_structure": "a calculated one from the Alexandria database"}, "ground_state": {"method": "r²SCAN+rVV10", "program": "dft", "energy_above_hull_meV_per_atom": 96, "magnetic_order": "none"}, "notes_on_the_results": {"notes": ["By Löwdin's projections, Cl1's p orbital along the axis of Vzz holds 1.73 electrons, and the two across it 1.88 each on average; Cl3's p orbital along the axis of Vzz holds 1.69 electrons, and the two across it 1.86 each on average; Cl4's p orbital along the axis of Vzz holds 1.69 electrons, and the two across it 1.91 each on average. These counts move charge from anions to cations, so they compare only between sites with like neighbours, and to about 0.03 electron. In our tests such counts followed large changes of a gradient, but not always those of about 10%."]}, "run_times": {"this_property": ["r²SCAN+rVV10 single point with electric field gradients (12 atoms, 96 k-points): 17 s on 16 vCPUs (Intel Xeon).", "r²SCAN+rVV10 single point (12 atoms, 96 k-points): 25 s on 16 vCPUs (Intel Xeon).", "Together these used 11 vCPU-minutes."]}}